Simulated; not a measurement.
{"formula": "FrKH4", "space_group": "P1", "property": "relaxed structure and formation energy", "method": {"name": "r²SCAN", "program": "dft", "known_error": "On compounds other than oxides and halides in our tests, it missed measured formation enthalpies by 0.06 eV per atom and volumes by 1.6% on average."}, "notes": ["The values with spin–orbit coupling rest on a further run, with no atom moved. All the others leave it out.", "The hull is built from a list of measured and predicted phases of these elements, in the same method. Most of those were relaxed by a learned potential and then loosely by DFT, which in a few left the potential's cell as it was.", "The formation energy leaves out zero-point energy, which matters with so much hydrogen.", "A label such as Fr1 counts that element's sites, in the structure's order.", "The formation energy is relative to bcc Fr (a calculated form, as the solid has never been made), bcc K and H₂ molecules.", "Nearly all the compounds of Fr from which the hull is built are copies of like elements' compounds, so a missing competing phase is likelier than usual.", "Francium has no stable isotope, so this crystal is radioactive.", "The gap in r²SCAN is typically 20 to 30% too narrow, by our tests."], "structure": {"cell": {"a": 4.576, "b": 7.774, "c": 8.236, "alpha": 103.33, "beta": 106.79, "gamma": 90.54}, "sites": [["Fr", "1a", 0, 0, 0], ["Fr", "1a", 0.2639, 0.8383, 0.4881], ["K", "1a", 0.3374, 0.392, 0.5898], ["K", "1a", 0.5773, 0.4669, 0.1313], ["H", "1a", 0.1414, 0.3874, 0.2539], ["H", "1a", 0.2546, 0.6675, 0.8172], ["H", "1a", 0.4128, 0.6916, 0.8839], ["H", "1a", 0.4156, 0.1854, 0.8169], ["H", "1a", 0.6241, 0.8291, 0.2111], ["H", "1a", 0.6995, 0.0849, 0.351], ["H", "1a", 0.7324, 0.1822, 0.4012], ["H", "1a", 0.8401, 0.6115, 0.6233]], "relaxed_in": "r²SCAN", "before_relaxation": {"source": "a guess, made by putting other elements into another crystal's structure, with its cell estimated from like compounds, by learned potentials and a fit to DFT's volumes", "space_group": "P1", "cell": {"a": 4.663, "b": 7.843, "c": 8.175, "alpha": 103.91, "beta": 105.07, "gamma": 92.23}, "sites": [["Fr", "1a", 0, 0, 0], ["Fr", "1a", 0.2989, 0.8329, 0.4947], ["K", "1a", 0.3532, 0.3932, 0.6011], ["K", "1a", 0.6355, 0.4627, 0.1639], ["H", "1a", 0.1746, 0.3698, 0.2594], ["H", "1a", 0.2657, 0.6549, 0.8577], ["H", "1a", 0.4036, 0.6868, 0.9372], ["H", "1a", 0.454, 0.1804, 0.8278], ["H", "1a", 0.6799, 0.8219, 0.224], ["H", "1a", 0.7667, 0.0831, 0.414], ["H", "1a", 0.8025, 0.1577, 0.4992], ["H", "1a", 0.8495, 0.6075, 0.6079]]}}, "values": {"formation_energy_eV_per_atom": -0.113, "energy_above_hull_meV_per_atom": 47, "band_gap_eV": 3.21, "gap_is_direct": false, "least_direct_gap_eV": 3.33, "density_g_per_cm3": 3.25, "volume_Å3_per_atom": 22.67, "magnetic_order": "none", "formation_energy_with_spin_orbit_eV_per_atom": -0.114, "band_gap_with_spin_orbit_eV": 3.17, "least_direct_gap_with_spin_orbit_eV": 3.31, "dimensions_of_bonding": 3, "is_polar": true, "nearest_neighbours_Å": {"H–H": 0.76, "K–H": 2.61, "Fr–H": 3.1}, "neighbours": {"Fr1": "10 H at 3.10 to 3.57 Å", "Fr2": "12 H at 3.14 to 3.73 Å", "K1": "8 H at 2.61 to 3.00 Å", "K2": "5 H at 2.61 to 2.92 Å", "H1": "3 K (1 at 2.61, 1 at 2.62 and 1 at 2.64 Å) and 2 Fr at 3.18 and 3.54 Å", "H2": "1 H at 0.76 Å, 1 K at 2.61 Å and 2 Fr at 3.10 and 3.29 Å", "H3": "1 H at 0.76 Å, 2 K at 2.88 and 2.92 Å and 2 Fr at 3.21 and 3.35 Å", "H4": "2 K at 2.69 and 2.88 Å (97° apart) and 3 Fr (1 at 3.20, 1 at 3.25 and 1 at 3.26 Å)", "H5": "1 H at 2.03 Å, 1 K at 2.73 Å and 4 Fr at 3.14 to 3.35 Å", "H6": "1 H at 0.76 Å and 4 Fr at 3.32 to 3.57 Å", "H7": "1 H at 0.76 Å and 2 K at 2.98 and 3.00 Å", "H8": "1 H at 2.06 Å, 2 K at 2.76 and 2.90 Å and 2 Fr at 3.19 and 3.26 Å"}, "shortest_distances_of_other_pairs_Å": {"Fr–K": 3.75}, "lowest_mixture_of_other_formulas": [{"formula": "FrH", "space_group": "Fm-3m", "share_of_atoms": 0.333, "formation_energy_eV_per_atom": -0.188, "structure_is_by_analogy": true}, {"formula": "KH", "space_group": "Fm-3m", "share_of_atoms": 0.333, "formation_energy_eV_per_atom": -0.292, "structure_is_from": "the Materials Project"}, {"formula": "H2", "share_of_atoms": 0.333}], "energy_above_that_mixture_meV_per_atom": 47}, "notes_on_the_results": {"notes": ["DFT reaches this structure both by itself and after a learned potential has taken the relaxation's first steps. No distortion of lower symmetry was looked for, except any that an order of spins or orbitals brings, so the crystal may be unstable against one.", "Another structure of this formula, one built by analogy with a form of CsKH₄, in space group P1 too, lies 1 meV per atom above the crystal, which counts as a tie, and its volume is about 2% larger.", "No moments survive from a start with parallel spins.", "The band gap is indirect, from a point near k = (0.02, −0.26, 0.34) to a point near k = (0.5, 0.06, −0.27). The least direct gap lies at a point near k = (0.48, 0.1, −0.3). Here k is in the reciprocal axes of the conventional cell."]}, "run_times": {"relaxation_and_ground_state": ["The learned potential PET-MAD, first guess at the structure, which DFT may not use (12 atoms): 16 s on 4 vCPUs (AMD EPYC).", "r²SCAN single point, 3 runs (12 atoms): from 8 s (30 k-points) to 3.1 min (45 k-points, spin-polarised) on 4 vCPUs, summing to 4.7 min.", "r²SCAN single point (12 atoms, 144 k-points): 6 s on 16 vCPUs (AMD EPYC).", "r²SCAN relaxation, 4 runs (12 atoms): from 16 s (45 k-points, 2 steps) to 4.7 min (45 k-points, 24 steps) on 16 vCPUs (Intel Xeon), summing to 8.8 min.", "r²SCAN single point with band energies, 2 runs (12 atoms, 45 k-points): 17 s (bands at 67 k-points) and 27 s (bands at 171 k-points) on 16 vCPUs (Intel Xeon).", "r²SCAN single point with band energies (12 atoms, 45 k-points, bands at 30 k-points): 40 s on 4 vCPUs (Intel Xeon).", "r²SCAN+SOC single point with band energies (12 atoms, 30 k-points, bands at 13 k-points): 38 s on 16 vCPUs (Intel Xeon).", "Together these used 3.1 vCPU-hours."]}}